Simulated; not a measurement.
{"formula": "Cu2GaAlSe4", "space_group": "I-4", "property": "Bader charges", "method": {"name": "r²SCAN, with Bader's analysis of the density", "program": "our DFT code", "known_error": "In our tests on over 100 crystals, our DFT code's and VASP's mean charges of an element differed by 0.01 e in the median, and by about 0.3 e at most, in perchlorates, where our DFT code's match a calculation with all the electrons."}, "notes": ["A Bader charge is not an oxidation state: in a salt it's usually smaller, and in an alloy it also counts how the atoms share the space.", "Our own script averages the atoms' charges, and gives any maximum of the density on a bond between two like atoms of a non-metal or metalloid to those atoms.", "The remaining notes are on the crystal's structure and ground state.", "r²SCAN puts Cu's and Ag's filled d levels too high, so such a compound's gap is typically 0.6 to 1.1 eV too narrow, and can close."], "values": {"mean_charges_e": {"Cu": 0.42, "Ga": 1.07, "Al": 2.2, "Se": -1.03}, "mean_basin_volumes_Å3": {"Cu": 15.2, "Ga": 14.6, "Al": 6.5, "Se": 30.5}}, "structure": {"cell": {"a": 5.603, "c": 11.067}, "sites": [["Cu", "2a", 0, 0, 0], ["Cu", "2c", 0, 0.5, 0.25], ["Ga", "2b", 0, 0, 0.5], ["Al", "2d", 0, 0.5, 0.75], ["Se", "8g", 0.2483, 0.2494, 0.8741]], "relaxed_in": "r²SCAN", "starting_structure": "a calculated one from the Materials Project"}, "ground_state": {"method": "r²SCAN", "program": "our DFT code", "energy_above_hull_meV_per_atom": 1, "magnetic_order": "none"}, "run_times": {"this_property": ["Our DFT code, r²SCAN single point with Bader charges (8 atoms, 245 k-points): 37 s on 4 vCPUs (Intel Xeon)."]}}